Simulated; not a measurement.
{"formula": "Rb4Ce3PuSe8", "space_group": "R-3m", "property": "refractive index and optical absorption", "method": {"name": "r²SCAN+rVV10 by independent particles, moved to HSE06's gap, without excitons, local fields, phonons or spin–orbit coupling", "program": "dft", "known_error": "We have no test on magnets, and in our tests on 54 other crystals with direct gaps over 1.2 eV, it missed the refractive index measured below the gap by 3% on average."}, "notes": ["Spin–orbit coupling, which is left out, splits a partly filled f shell, and may change the gap and this spectrum markedly.", "The onsets share the error of HSE06's gap. We have no test on such magnets, and in our tests on four magnetic dioxides of actinides HSE06 missed the measured gap by 0.3 eV on average.", "Coordinates of k are in the reciprocal axes of the conventional cell.", "The remaining notes are on the crystal's structure and ground state.", "r²SCAN leaves the 4f electron of trivalent Ce at the Fermi level, which can make an insulator a metal. A partly filled 4f shell has several states in r²SCAN, and a calculation can end in one that is up to 0.1 eV per atom above the lowest.", "A partly filled 5f shell has several states in r²SCAN, and a calculation can end in one that is up to 0.1 eV per atom above the lowest, with another gap and another ranking of the magnetic orders.", "r²SCAN puts the filled 5f levels of plutonium too high and the empty ones too low, so the real gap may be much wider than r²SCAN's.", "r²SCAN+rVV10 can choose the wrong magnetic order, or give one to a crystal that really has none."], "caution": "Some of these results are doubtful; see the notes after them.", "values": {"refractive_index_at_long_wavelengths": 2.09, "electronic_permittivity": 4.37, "refractive_index_at_589_nm": 2.17, "refractive_index_at_589_nm_by_polarisation": {"across c": 2.22, "along c": 2.07}, "birefringence_at_long_wavelengths": 0.123, "birefringence_at_589_nm": 0.159, "abbe_number": null, "onset_of_direct_absorption_at_1_per_μm_eV": 2.48, "onset_above_band_gap_eV": 0.0, "onset_of_direct_absorption_at_10_per_μm_eV": 4.31, "direct_absorption_at_589_nm_per_μm": 0, "efficiency_of_an_ideal_solar_cell_0.5_μm_thick_by_direct_absorption_percent": 5.6}, "structure": {"cell": {"a": 8.757, "c": 23.589}, "sites": [["Rb", "3a", 0, 0, 0], ["Rb", "9e", 0.5, 0, 0], ["Ce", "9d", 0.5, 0, 0.5], ["Pu", "3b", 0, 0, 0.5], ["Se", "6c", 0, 0, 0.2346], ["Se", "18h", 0.1651, 0.8349, 0.567]], "relaxed_in": "r²SCAN+rVV10", "starting_structure": "a calculated one from the Alexandria database"}, "ground_state": {"method": "r²SCAN+rVV10", "program": "dft", "energy_above_hull_meV_per_atom": 0, "magnetic_order": "ferrimagnetic"}, "notes_on_the_results": {"notes": ["Every transition is moved up by 2.05 eV, which makes the least direct gap 2.48 eV, as in HSE06. That is also its band gap. The calculated cell is nearly 4 copies of a smaller one, whose bands it folds together, so the least direct gap here may be an indirect gap of that smaller cell.", "The transition across r²SCAN+rVV10's least direct gap, at a point near k = (0.32, 0.32, 0) in this cell's folded zone, is forbidden or nearly so: its Kane energy 2|p|²/m is under 0.01 eV. No transition at that point up to 3.0 eV higher has a mean Kane energy of 1 eV.", "Some polarisation reaches 1 per μm at 2.48 eV, but from 2.66 to 3.05 eV none does, and only at 3.61 eV do they all. By axis, it is first reached at 2.48 eV across c and 3.60 eV along c. In between, the strongest absorption falls back to 0.00 per μm, at 2.82 eV.", "Up to 9 eV, the mean ε₂, smoothed by 0.1 eV, has peaks of 1.3 at 4.5 eV and 5.8 at 5.8 eV.", "The mean index rises by 0.0496 from 656 to 486 nm, for an Abbe number of 23.6, which doesn't count, since the crystal absorbs at or near those wavelengths.", "Sunlight (AM1.5G) offers 6.5 mA/cm² above the band gap of 2.48 eV, of which a film 500 nm thick on a mirror, with no reflection at its front, absorbs 2.8. With only the radiative loss of a perfect absorber with that gap, a film's efficiency would be 5.6%. That is as uncertain as the absorption near the edge.", "The shift exceeds the gap that it corrects, so the strength of the absorption near the edge is uncertain. Where that absorption is strong, the index is uncertain too, even at long wavelengths. In a magnet one shift for all transitions is crude, and those within an ion's own shell, which colour many such crystals, are missing. With Pu, spin–orbit coupling could lower the edge by anything from almost nothing to about 1.2 eV, and no value from this spectrum is corrected for that. If p, d or f levels of Pu form a band edge, spin–orbit coupling mixes them, which can brighten a weak or forbidden transition, though not one that parity forbids, and can shrink the spread between polarisations. r²SCAN+rVV10 misplaces the f levels of Ce and Pu, so the transitions from or to them are unreliable.", "The order of its spins splits polarisations that the given structure makes alike, so the spread of the onsets is unsure, and the birefringence may owe something to that order.", "A weaker band lies below the main absorption, and the onset at 1 per μm may be either's.", "The remaining notes are on the crystal's structure and ground state.", "The ground state's moments on plutonium are the spins alone, without the orbital moments that spin–orbit coupling brings. The real moments on plutonium, and their order, may be quite different, or they may vanish."]}, "run_times": {"this_property": ["HSE06 single point with band energies, with its SCF unconverged (16 atoms, 16 k-points, bands at 5 k-points, spin-polarised): 3.5 min on 16 vCPUs (Intel Xeon).", "HSE06 single point with band energies (16 atoms, 16 k-points, bands at 5 k-points, spin-polarised): 22 min on 16 vCPUs (Intel Xeon).", "HSE06 single point with band energies (16 atoms, 16 k-points, bands at 5 k-points, spin-polarised): 11 min on 32 vCPUs (Intel Xeon).", "PBEsol+U single point, 2 runs (16 atoms, 9 k-points, spin-polarised): 59 s to 7.8 min each on 4 vCPUs (Intel Xeon).", "PBEsol+U search for the lowest filling of the orbitals (16 atoms, 9 k-points, spin-polarised, light settings): 15 min on 4 vCPUs (Intel Xeon).", "r²SCAN+rVV10 single point with independent-particle optics, 2 runs (16 atoms, 108 k-points, spin-polarised): 24 min (1 k-point for the optics, 70 empty bands) and 98 min (138 empty bands, k·p interpolation between the k-points) on 16 vCPUs (Intel Xeon).", "Together these used 47 vCPU-hours."]}}